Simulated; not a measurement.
{"formula": "Ta6W5Al", "space_group": "Immm", "property": "relaxed structure and formation energy", "method": {"name": "r²SCAN", "program": "dft", "known_error": "On alloys and other crystals with few anions or none in our tests, it missed measured formation enthalpies by 0.05 eV per atom and volumes by 1.5% on average. Its competing phases and elements may have used any of our builds. Put on one zero, their energies agreed within 0.13 meV per atom in nine of ten, but about one magnetic run in fifty ended in another state."}, "notes": ["A learned potential took the relaxation's first steps, and DFT finished it. No distortion of lower symmetry was looked for, except any that an order of spins or orbitals brings, so the crystal may be unstable against one.", "The values with spin–orbit coupling rest on a further run, with no atom moved. All the others leave it out.", "The hull is built from a list of measured and predicted phases of these elements, in the same method. Most of those were relaxed by a learned potential and then loosely by DFT, which in a few left the potential's cell as it was.", "In our tests the cohesive energies of 22 transition metals missed by 0.4 eV per atom on average, and a compound carries its elements' errors in proportion.", "The states at the Fermi level are averaged over about 0.1 eV.", "A label such as Ta1 counts that element's sites, in the structure's order.", "The formation energy is relative to bcc Ta, bcc W and fcc Al.", "Our list of phases has no other structure of this formula, so none was compared."], "values": {"formation_energy_eV_per_atom": -0.124, "energy_above_hull_meV_per_atom": 36, "cohesive_energy_eV_per_atom": 7.72, "band_gap_eV": 0.0, "states_at_fermi_level_per_eV_per_atom": 0.63, "unenhanced_sommerfeld_coefficient_mJ_per_K2_per_mol_of_atoms": 1.47, "density_g_per_cm3": 16.73, "volume_Å3_per_atom": 16.81, "magnetic_order": "none", "formation_energy_with_spin_orbit_eV_per_atom": -0.125, "band_gap_with_spin_orbit_eV": 0.0, "states_at_fermi_level_with_spin_orbit_per_eV_per_atom": 0.64, "dimensions_of_bonding": 3, "is_polar": false, "nearest_neighbours_Å": {"Ta–W": 2.76, "Ta–Al": 2.82}, "neighbours": {"Ta1": "6 W (4 at 2.76 and 2 at 2.79 Å), 2 Al at 2.82 Å and 6 Ta (1 at 3.14, 4 at 3.24 and 1 at 3.32 Å)", "Ta2": "7 W (3 at 2.78, 3 at 2.80 and 1 at 2.85 Å), 1 Al at 2.82 Å and 6 Ta at 3.19 to 3.27 Å", "W1": "8 Ta (4 at 2.76 and 4 at 2.80 Å), 2 Al at 3.23 Å and 4 W at 3.24 Å", "W2": "8 Ta (6 at 2.78 and 2 at 2.79 Å) and 6 W (2 at 3.23, 2 at 3.24 and 2 at 3.27 Å)", "W3": "8 Ta (2 at 2.76, 4 at 2.80 and 2 at 2.85 Å), 2 Al at 3.17 Å and 4 W (2 at 3.23 and 2 at 3.27 Å)", "Al": "8 Ta at 2.82 Å and 6 W (4 at 3.17 and 2 at 3.23 Å)"}, "lowest_mixture_of_other_formulas": [{"formula": "Ta4W5", "space_group": "P-3m1", "share_of_atoms": 0.75, "formation_energy_eV_per_atom": -0.113, "structure_is_by_analogy": true}, {"formula": "Ta2Al", "space_group": "P4_2/mnm", "share_of_atoms": 0.25, "formation_energy_eV_per_atom": -0.302, "structure_is_from": "the Materials Project"}], "energy_above_that_mixture_meV_per_atom": 36}, "structure": {"cell": {"a": 4.548, "b": 6.459, "c": 13.731}, "sites": [["Ta", "4g", 0, 0.2431, 0], ["Ta", "8l", 0, 0.2528, 0.3321], ["W", "2b", 0, 0.5, 0.5], ["W", "4i", 0, 0, 0.1682], ["W", "4j", 0.5, 0, 0.3394], ["Al", "2c", 0.5, 0.5, 0]], "relaxed_in": "r²SCAN", "before_relaxation": {"source": "a calculated one from the Alexandria database", "space_group": "Immm", "cell": {"a": 4.575, "b": 6.494, "c": 13.771}, "sites": [["Ta", "4g", 0, 0.2437, 0], ["Ta", "8l", 0, 0.2525, 0.3321], ["W", "2b", 0, 0.5, 0.5], ["W", "4i", 0, 0, 0.1683], ["W", "4j", 0.5, 0, 0.3389], ["Al", "2c", 0.5, 0.5, 0]]}}, "notes_on_the_results": {"notes": ["No lower state came from starting with parallel or opposed spins."]}, "run_times": {"relaxation_and_ground_state": ["The learned potential PET-MAD, first guess at the structure, which DFT may not use (12 atoms): 10 s on 4 vCPUs (Intel Xeon).", "r²SCAN single point, 9 runs (12 atoms): from 11 s (160 k-points, light settings) to 29 s (160 k-points, spin-polarised, light settings) on 4 vCPUs (AMD EPYC), summing to 2.9 min.", "r²SCAN single point, 2 runs: 12 s (12 atoms, 480 k-points) and 16 s (24 atoms, 80 k-points, spin-polarised, light settings) on 16 vCPUs (AMD EPYC).", "r²SCAN relaxation, 2 runs (12 atoms): 13 s (192 k-points, 5 steps) and 17 s (480 k-points, 4 steps) on 16 vCPUs (AMD EPYC).", "r²SCAN single point with band energies (12 atoms, 240 k-points, bands at 193 k-points): 16 s on 16 vCPUs (AMD EPYC).", "r²SCAN single point with density of states (12 atoms, 135 k-points, 1,080-point k-mesh for the density of states): 16 s on 16 vCPUs (AMD EPYC).", "r²SCAN+SOC single point with density of states (12 atoms, 135 k-points, 1,080-point k-mesh for the density of states): 38 s on 16 vCPUs (AMD EPYC).", "Together these used 47 vCPU-minutes."]}}